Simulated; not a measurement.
{"property": "capture of carriers at a defect's level", "host": "monoclinic HfO₂", "formula": "HfO2", "space_group": "P2_1/c", "defect": "Mg on a site of Hf next to Y on a site of Hf", "symbol": "Mg_Hf–Y_Hf", "level": "(-2/-3)", "method": "Every value is calculated by DFT, and not measured, in our plane-wave PAW DFT code. Each is under its method's name: the screened hybrid HSE06; DD-r²SCAN, which is r²SCAN with a share of 1/ε∞ = 0.22 of unscreened exact exchange; the middle-range hybrid HISS; or plain r²SCAN, whose gap is too narrow. The cell has 144 sites, on r²SCAN's lattice, with one mean-value k-point and smooth cutoffs centred on 510 eV (HSE06 and HISS) and 540 eV (DD-r²SCAN and r²SCAN). Each charge's start came from a search of many sites, shapes and spins in r²SCAN and HSE06, on an earlier build. HSE06 relaxed those starts. To find two states that a downhill path joins, one charge's structure is then given the other charge and relaxed. Each method relaxed both states at those spins, and followed each along the line through the minima, with closed shells kept unpolarised. Lower electronic states were searched for at both minima's structures, and not at the other points. The points take a looser SCF tolerance than the default, which moved a test's energy by under 0.2 meV. Where the carrier leaves its orbital on the defect, the difference of the two curves is extended as a straight line. Levels have Kumagai and Oba's correction (Phys. Rev. B 89, 195205), and count from that method's own band edges. The ions beyond the cell are added, as a second vibration that a point charge displaces, to the relaxation energies, Huang–Rhys factors, light, barriers and cross-sections. Cross-sections follow Alkauskas, Yan and Van de Walle (Phys. Rev. B 90, 075202), on each method's anharmonic curves. All take HSE06's electron–phonon coupling with the bands within 26 meV of the edge, uncorrected for the cell's charge, and a point charge's Sommerfeld factor at HSE06's harmonic mean mass. That analysis is by our own code. There is no spin–orbit coupling, dispersion term, vibrational entropy or narrowing of the gap by vibrations.", "lab_check": {"result": "This kind missed most of the marks that were set before it was compared with measurements. Only its levels passed. The figures are HSE06's, mostly for Si, Ge and GaN, and no gate oxide or silicon nitride was checked.", "levels": "Passed in HSE06 and DD-r²SCAN, and missed in the other two. 55 of 57 were found, and missed by 0.13 eV on average (10% of the gap), and by up to 0.67. DD-r²SCAN's missed by 0.13, HISS's by 0.18 and r²SCAN's by 0.28. Differences within a host missed by 0.14 eV, which is 90% of their mean size, though those over 0.2 eV had the right sign in 93% of pairs. The only three in oxides (Ga₂O₃ and ZnO) were all about 0.4 eV too shallow (34 to 71% of their depth). HSE06's gaps of GaN and AlN are 8% too narrow, and the other hybrids' 5 to 16% too wide. Oxides' gaps may be further off.", "relaxation_energies": "Missed. 20 were too large by 0.17 eV on average (53% of the measured mean), as an offset and not a factor, and the other hybrids' were larger still. In GaN about 0.07 eV of that comes from how the measured ones are defined. Changes within a host were good to 28%, and those over 0.1 eV had the right sign in 96% of pairs. Ten phonon energies were 37% too low, largely as they leave out the ions beyond the cell.", "light": "Missed. All 16 energies were too low, by 0.45 eV on average (17%; DD-r²SCAN's missed by 12% and HISS's by 11%) and by up to 1.3 in ZnO, though changes over 0.2 eV within a host all had the right sign. Ten widths in GaN were within 11% on average, but their order was unreliable.", "cross_sections": "Missed badly. 30 of 44 got a value. The 16 that release under three times their relaxation energy were off by a median factor of 10, and by up to 10⁵. The other 14 were off by a median factor of about 6,000, and by up to 10¹⁰ or more, nearly all too low, as were all 7 at attractive centres.", "barriers": "Missed. The cross-sections' own had a value for only 11, which missed by 0.02 eV on average, or as much as their size. Of the 16 classical barriers on the curves, 8 were under 0.1 eV, and the rest were 0.12 to 2.3 eV. So a high barrier or a small cross-section here doesn't show that the real capture is slow."}, "known_error": "A random sample, of 69 levels of 25 defects, was repeated in HSE06 in a cell about twice as large, at one k-point. In gaps over 2 eV the levels moved by 0.3% of the gap on average, the relaxation energies by 1.5% of their mean and the barriers by 5% of theirs. In narrower gaps those were 1.3%, 7% and 27%, the last mostly in a few cases. Cross-sections typically moved under twofold, but at worst by over 10⁵ (in Ge). By the later, fuller set of those repeats, about one in nine distances between the minima, and one in seven Huang–Rhys factors, moved by 10% or more. Searching 26 crossings in all coordinates changed their barriers by about 20% of their mean, and lowered 5 by over 0.1 eV. In a small cell, VASP's HSE06 repeated 172 sums of the two relaxation energies to 0.3% of their mean in the wider gaps, and to 0.5% in the narrower. In one more it ended in another electronic state, and was 55% higher. A barrier that rests on an extended curve is rough. Searching 61 defects again, with three times the random moves, found a lower state at 7 of their 183 stable charges (4%).", "definitions": "Q is the mass-weighted distance along the straight line from the higher charge's minimum (x = 0) to the lower's (x = 1). A charge's relaxation energy is its energy at the other's structure above its own minimum. Its phonon energy is from the cell's curvature along Q about that minimum, and its Huang–Rhys factor counts the phonons in its relaxation. A barrier on the curves is the least classical energy at which the two states meet, with the carrier at its band's edge. Tunnelling or a crossing off the line can make a real activation energy far lower, and a repulsive centre's field adds to it. Marcus's is (released − λ)²/4λ, for the mean relaxation energy λ, where the two are within twofold. A capture is inverted if it releases more than the final charge's relaxation energy. Light's energies are vertical ones, between the level and that band's edge. They're given where they lie in the gap and both charges keep the carrier on the defect, and don't show that it glows. A width is at half height, for a Gaussian. It takes one vibration along the line for all those in the cell, and so is narrower than they would give wherever soft and stiff ones both take part. A cross-section is for direct capture by many phonons alone, into one final structure, and is the coefficient over √(3kT/m), with the density-of-states mass. It leaves out capture through excited or hydrogen-like states, other vibrations, Auger capture and light, so a real one can be far larger. The carrier is taken to be in its band, though many oxides trap holes by themselves. A host's atom between the sites, with an empty site beside it, has sometimes just swung aside by about 1 Å, with its bonds whole. A small v is a vacancy.", "notes_with_values_in_HSE06_unless_they_name_another_method": ["In this host HSE06 traps a hole with no defect, about 0.11 eV from its band's edge. So a defect binds one only by as much as its level is deeper than that.", "Some of these results are doubtful; see the notes after them."], "band_gap_eV": {"HSE06": 5.72, "DD-r²SCAN": 6.58, "HISS": 6.58, "r²SCAN": 4.59}, "level_above_valence_band_eV": {"HSE06": 1.48, "DD-r²SCAN": 2.0, "HISS": 2.11, "r²SCAN": 0.75}, "distance_between_the_minima_u½Å": {"HSE06": 3.34, "DD-r²SCAN": 3.42, "HISS": 3.42, "r²SCAN": 2.98}, "longest_move_of_an_atom_Å": {"HSE06": 0.2, "DD-r²SCAN": 0.21, "HISS": 0.21, "r²SCAN": 0.18}, "part_of_each_relaxation_energy_from_ions_beyond_the_cell_eV": 0.28, "states": [{"charge": -2, "net_spin_μB": 1, "structure_in_HSE06": "One Mg lies on a 7-fold site of Hf, with 7 O at 2.03 to 2.45 Å. One Y lies on a 7-fold site of Hf, with 7 O at 2.16 to 2.35 Å. Those two atoms are 3.63 Å apart.", "relaxation_is_a_rough_one_from_an_extended_curve_in": "HSE06 and r²SCAN", "relaxation_energy_eV": {"HSE06": 1.21, "DD-r²SCAN": 1.33, "HISS": 1.52, "r²SCAN": 0.79}, "phonon_energy_meV": {"HSE06": 28, "DD-r²SCAN": 29, "HISS": 30, "r²SCAN": 24}, "Huang_Rhys_factor": {"HSE06": 37.0, "DD-r²SCAN": 40.0, "HISS": 45.0, "r²SCAN": 24.0}}, {"charge": -3, "net_spin_μB": 0, "structure_in_HSE06": "One Mg lies on a 7-fold site of Hf, with 7 O at 2.03 to 2.44 Å. One Y lies on a 7-fold site of Hf, with 7 O at 2.17 to 2.36 Å. Those two atoms are 3.44 Å apart.", "relaxation_energy_eV": {"HSE06": 1.43, "DD-r²SCAN": 1.49, "HISS": 1.56, "r²SCAN": 1.18}, "phonon_energy_meV": {"HSE06": 31, "DD-r²SCAN": 31, "HISS": 32, "r²SCAN": 30}, "Huang_Rhys_factor": {"HSE06": 40.0, "DD-r²SCAN": 42.0, "HISS": 43.0, "r²SCAN": 33.0}}], "electron_capture": {"reaction": "Mg_Hf–Y_Hf(-2) + e⁻ → Mg_Hf–Y_Hf(-3)", "centre": "repulsive", "energy_released_eV": {"HSE06": 4.24, "DD-r²SCAN": 4.58, "HISS": 4.47, "r²SCAN": 3.83}, "Marcus's_barrier_eV": {"HSE06": 1.61, "DD-r²SCAN": 1.77, "HISS": 1.39, "r²SCAN": 2.06}, "emitted_light_eV": {"HSE06": 2.81, "DD-r²SCAN": 3.08, "HISS": 2.91, "r²SCAN": 2.65}, "its_width_at_0_K_eV": {"HSE06": 0.55, "DD-r²SCAN": 0.56, "HISS": 0.57, "r²SCAN": 0.54}, "absorbed_light_that_frees_the_carrier_eV": {"DD-r²SCAN": 5.91, "HISS": 5.99}, "doubts_on_the_cross_section": "The coupling along the line is very weak, as it is where symmetry forbids it, so other vibrations, or a band just past the edge, may carry the capture.", "direct_multiphonon_cross_section_at_300_K_cm²": {"HSE06": "under 1e-24", "DD-r²SCAN": "under 1e-24", "HISS": "under 1e-24", "r²SCAN": "under 1e-24"}, "in_HSE06": {"coupling_eV_per_u½Å": 0.0024, "coupling_taken_at": "Mg_Hf–Y_Hf(-2)", "Sommerfeld_factor_at_300_K": 0.00016}}, "hole_capture": {"reaction": "Mg_Hf–Y_Hf(-3) + h⁺ → Mg_Hf–Y_Hf(-2)", "centre": "attractive", "energy_released_eV": {"HSE06": 1.48, "DD-r²SCAN": 2.0, "HISS": 2.11, "r²SCAN": 0.75}, "barrier_rests_on_an_extended_curve_in": "HSE06, DD-r²SCAN, HISS and r²SCAN", "barrier_on_the_curves_eV": {"HSE06": 0.02, "DD-r²SCAN": "0.1 to 0.2, by where the extension begins", "HISS": 0.07, "r²SCAN": 0.0}, "Marcus's_barrier_eV": {"HSE06": 0.0, "DD-r²SCAN": 0.06, "HISS": 0.05, "r²SCAN": 0.01}, "emitted_light_eV": {"DD-r²SCAN": 0.67, "HISS": 0.59}, "absorbed_light_that_frees_the_carrier_eV": {"HSE06": 2.91, "DD-r²SCAN": 3.5, "HISS": 3.67, "r²SCAN": 1.93}, "doubts_on_the_cross_section": "A value over 1.4e-14 cm² passes what s-wave scattering allows at 300 K, so it only shows that the capture is very fast.", "direct_multiphonon_cross_section_at_300_K_cm²": {"HSE06": 3.6e-12, "HISS": 8.6e-13, "r²SCAN": 5.1e-12}, "its_range_among_the_hybrids_in_decades": 0.6, "in_HSE06": {"coupling_eV_per_u½Å": 0.054, "coupling_taken_at": "Mg_Hf–Y_Hf(-2)", "Sommerfeld_factor_at_300_K": 45.0, "coefficient_at_300_K_cm³_per_s": 2.4e-05, "cross_section_cm²": {"150 K": 6.5e-12, "450 K": 2.4e-12}, "its_activation_energy_near_300_K_eV": -0.02}}, "agreement_between_methods": {"the_level_lies": {"in the gap's lower half": "HSE06, DD-r²SCAN, HISS and r²SCAN"}, "the_lower_barrier_on_the_curves_is": {"the hole's": "HSE06, HISS and r²SCAN"}, "the_electron's_capture_is": {"inverted": "HSE06, DD-r²SCAN, HISS and r²SCAN"}, "the_hole's_capture_is": {"inverted": "HSE06, DD-r²SCAN and HISS", "not inverted": "r²SCAN"}, "range_of_λ_among_the_hybrids_as_percent_of_its_mean": 16}, "atoms_in_HSE06": {"orbital_that_takes_the_carrier": "By Löwdin's projections at x = 0.5 and one k-point, which can make like atoms differ, it has 69% on O3 (mostly p) and 6% on O13 (mostly p), and 2% on the half of the atoms that is furthest from the defect.", "bonds_and_near_distances_that_change_most_Å_from_-2_to_-3": ["Hf1–O3 2.142 → 1.935", "Hf1–O14 2.127 → 2.308", "O2–Mg1 2.137 → 2.274", "Hf1–O15 2.173 → 2.309", "O3–Y1 2.347 → 2.215", "O3–Mg1 2.137 → 2.035"], "columns": "atom | place at x = 0, in Å from the defect's middle | move to x = 1, in Å | moments at x = 0 and 1, in μB | Bader charges likewise", "nearest_atoms": ["Mg1 | -0.22 -1.16 1.38 | 0.09 0.10 -0.06 | 0.01 0.00 | 1.77 1.77", "Y1 | 0.22 1.16 -1.38 | 0.01 -0.04 0.06 | 0.01 0.00 | 2.25 2.25", "O1 | 1.58 -2.09 1.53 | 0.00 -0.05 0.04 | 0.04 0.00 | -1.38 -1.39", "O3 | 1.06 0.41 0.68 | -0.05 0.09 -0.01 | 0.82 0.00 | -0.85 -1.41", "O4 | 0.54 -0.37 3.23 | 0.00 -0.03 0.04 | 0.01 0.00 | -1.37 -1.38", "O5 | 1.45 -0.47 -2.08 | 0.01 0.00 -0.04 | 0.02 0.00 | -1.36 -1.37", "O7 | 2.08 2.26 -0.99 | 0.01 -0.02 -0.05 | 0.00 0.00 | -1.38 -1.37", "O8 | -0.48 2.69 -2.84 | 0.01 -0.01 0.01 | 0.00 0.00 | -1.42 -1.42", "O10 | -1.45 0.03 -0.37 | -0.05 -0.01 -0.01 | 0.00 0.00 | -1.42 -1.42", "O11 | -0.90 2.74 -0.12 | -0.02 0.02 0.00 | 0.01 0.00 | -1.41 -1.41", "O12 | -0.93 0.05 -3.06 | 0.00 -0.01 0.00 | 0.00 0.00 | -1.41 -1.42", "Hf1 | 2.82 1.62 0.84 | -0.18 -0.09 -0.01 | 0.01 0.00 | 2.74 2.72", "O13 | 1.50 2.99 1.56 | 0.04 0.13 -0.02 | 0.04 0.00 | -1.35 -1.37", "O14 | 4.37 2.70 -0.13 | -0.01 0.00 -0.02 | 0.00 0.00 | -1.41 -1.42", "O15 | 3.85 2.63 2.46 | -0.01 -0.02 0.01 | 0.00 0.00 | -1.41 -1.42"]}, "curves_in_HSE06": {"columns": "x | Q in u½Å | the cell's energy in eV above its own minimum, of Mg_Hf–Y_Hf(-2) | of Mg_Hf–Y_Hf(-3). Brackets mark a point that the curve leaves out, as one charge's electrons are changing their state there or before it, and a dash one that wasn't obtained.", "points": ["-1.52 | -5.10 | 2.613 | 6.681", "-1.13 | -3.78 | 1.409 | 4.815", "-0.75 | -2.50 | 0.606 | 3.300", "-0.37 | -1.24 | 0.146 | 2.077", "0.00 | 0.00 | 0.000 | 1.142", "0.25 | 0.84 | 0.065 | 0.659", "0.75 | 2.51 | 0.538 | 0.078", "1.00 | 3.34 | (0.834) | 0.000", "1.34 | 4.47 | (1.114) | 0.155", "1.66 | 5.54 | – | 0.620", "1.97 | 6.59 | – | 1.423", "2.28 | 7.63 | – | 2.626"]}, "host_crystal": {"primitive_cell_Å": ["5.1136 0.0000 -0.0068", "0.0000 5.1816 0.0000", "-0.8647 0.0000 5.2237"], "supercell_matrix": [[-1, 2, -1], [1, 2, 1], [2, -1, -1]], "nearest_image_Å": 12.4, "means_over_directions_in_r²SCAN": {"optical_permittivity": 4.55, "static_permittivity": 17.6, "mean_longitudinal_optical_phonon_meV": 83}, "masses_of_one_band_and_valley_in_HSE06": {"electron": {"density_of_states": 1.6, "harmonic_mean": 1.3}, "hole": {"density_of_states": 3.1, "harmonic_mean": 2.7}}}, "notes_on_the_results": {"notes_with_values_in_HSE06_unless_they_name_another_method": ["This Mg_Hf–Y_Hf(-3) lies 0.21 eV above the lowest that was found at that charge, and so is metastable. The level between the two charges' lowest states is at 1.27 eV from the valence band's edge.", "In the search for starts this pair at -2 and -3 lay above its separated parts at every Fermi level, so there it isn't bound, and would last only while they can't move.", "In DD-r²SCAN the carrier changes its orbital on the defect between the minima. The curves keep to one orbital, so barriers beyond that change are less sure."]}, "run_times": ["HSE06 relaxation and search for lower electronic states in our DFT code, 4 runs (144 atoms): 34 to 53 s each on one H100.", "HSE06 in our DFT code: both charges' relaxations, the points of both curves, and the searches for lower electronic states (144 atoms): 242 s on one H100.", "HSE06 relaxation of the perfect supercell, and band edges in the primitive cell, in our DFT code (144 atoms): 19 s on one H200.", "HSE06 electron–phonon couplings with the band edges in our DFT code (144 atoms): 230 s on one H100.", "DD-r²SCAN in our DFT code: both charges' relaxations, the points of both curves, and the searches for lower electronic states (144 atoms): 322 s on one H100.", "DD-r²SCAN relaxation of the perfect supercell, and band edges in the primitive cell, in our DFT code (144 atoms): 17 s on one H200.", "HISS in our DFT code: both charges' relaxations, the points of both curves, and the searches for lower electronic states (144 atoms): 377 s on one H100.", "HISS relaxation of the perfect supercell, and band edges in the primitive cell, in our DFT code (144 atoms): 49 s on one H200.", "r²SCAN in our DFT code: both charges' relaxations, the points of both curves, and the searches for lower electronic states (144 atoms): 1,191 s on 32 vCPUs (Intel Xeon 6975P-C).", "r²SCAN relaxation of the perfect supercell, and band edges in the primitive cell, in our DFT code (144 atoms): 20 s on 32 vCPUs (AMD EPYC)."]}